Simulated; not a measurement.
{"material": "amorphous Hf₅₀Lu₂₈La₂₂ oxide", "nominal_atomic_percent": {"Hf": 18.18, "La": 8.0, "Lu": 10.18, "O": 63.64}, "how_its_cells_were_made": "The learned potential PET-MAD-S 1.6 cooled 6 melts of about 99 atoms (starting temperature 4400 to 4500 K) at 97 to 99 K/ps, with its pressure corrected to DFT's, to 45% of their starting temperature, and then to 300 K in a few ps. VASP, in r²SCAN+rVV10 without spin, then relaxed each glass's atoms and volume at 0 K. Springs kept the hot anions from pairing. So fast a quench leaves more disorder than a real glass has, and the composition may really crystallise or unmix.", "cell": "Number 5 of 6. One cell's values scatter about the glass's.", "atoms_in_the_cell": {"Hf": 18, "La": 8, "Lu": 10, "O": 63}, "structure": {"method": "A learned potential's quench, last relaxed in r²SCAN+rVV10 by our DFT code.", "cubic_cell_side_angstrom": 11.063, "positions_angstrom": {"Hf": [[10.91, 2.59, 10.74], [4.76, 6.48, 0.35], [8.32, 5.63, 6.46], [4.25, 0.9, 2.15], [5.34, 9.85, 10.1], [10.74, 9.84, 7.5], [10.29, 5.37, 1.41], [5.9, 0.26, 4.9], [4.24, 1.01, 7.7], [1.73, 6.83, 2.67], [2.59, 3.65, 1.5], [9.73, 0.29, 4.78], [7.92, 9.0, 6.9], [10.41, 5.58, 8.89], [4.64, 8.87, 2.54], [5.64, 7.53, 5.31], [0.11, 2.43, 7.41], [7.74, 4.76, 10.96]], "La": [[7.71, 2.11, 7.62], [8.64, 0.04, 10.05], [2.39, 1.82, 4.91], [0.68, 10.99, 2.2], [11.02, 8.4, 0.02], [2.29, 5.45, 5.78], [5.28, 5.42, 8.03], [2.67, 7.85, 8.44]], "Lu": [[7.88, 7.56, 9.63], [2.11, 0.16, 10.0], [7.42, 6.0, 3.12], [10.21, 3.79, 4.5], [5.69, 3.57, 5.02], [10.15, 7.99, 4.03], [2.68, 3.69, 9.24], [2.38, 9.4, 5.06], [7.73, 9.26, 1.96], [5.58, 1.93, 10.58]], "O": [[1.41, 7.41, 4.63], [10.47, 1.84, 3.8], [4.91, 1.82, 3.88], [5.73, 5.67, 4.61], [8.72, 9.08, 0.05], [0.17, 10.32, 9.34], [9.37, 8.27, 8.2], [5.72, 1.67, 6.41], [4.47, 2.7, 1.21], [8.91, 7.37, 2.37], [6.83, 7.1, 7.2], [2.58, 4.9, 3.03], [1.69, 9.89, 0.4], [0.5, 3.71, 1.36], [2.23, 1.75, 7.9], [6.21, 5.53, 1.36], [1.88, 2.25, 10.75], [10.25, 0.99, 0.55], [2.42, 1.83, 2.54], [4.39, 7.84, 9.9], [0.95, 3.46, 5.76], [6.28, 9.52, 5.78], [6.7, 0.05, 0.21], [4.14, 7.12, 6.63], [10.94, 0.62, 6.58], [9.5, 3.03, 6.49], [3.8, 0.04, 5.86], [3.78, 3.69, 5.77], [2.88, 5.41, 8.08], [0.9, 6.37, 0.9], [7.79, 0.85, 5.01], [0.56, 3.91, 8.85], [9.67, 9.4, 5.73], [0.62, 7.04, 9.24], [5.82, 10.63, 2.91], [9.29, 6.46, 10.87], [8.61, 10.81, 7.61], [6.36, 8.01, 3.3], [9.99, 1.89, 9.0], [4.56, 2.82, 8.84], [10.89, 5.66, 3.37], [3.65, 10.33, 8.77], [10.32, 5.67, 6.84], [3.21, 10.34, 2.9], [1.42, 9.13, 6.94], [7.31, 3.03, 10.15], [4.03, 8.24, 4.32], [6.82, 9.23, 8.89], [8.39, 5.46, 8.63], [0.9, 10.75, 4.45], [8.26, 4.63, 4.65], [5.85, 0.58, 8.88], [8.5, 4.52, 1.8], [3.51, 7.35, 1.75], [9.39, 10.11, 3.18], [6.32, 6.03, 10.04], [6.78, 4.17, 6.82], [3.43, 4.91, 11.03], [9.78, 4.22, 10.61], [0.56, 8.5, 2.44], [5.78, 8.58, 0.77], [4.12, 0.21, 0.18], [8.24, 7.31, 5.24]]}}, "density": {"method": "The volume that VASP's r²SCAN+rVV10 gave after the learned potential's quench.", "known_error": "It was 4% from the measured density (root mean square) in 45 oxide glasses and dense films.", "g_per_cm3": 8.69}, "thermal_conductivity": {"method": "Calculated by the harmonic theory of Allen and Feldman, in r²SCAN+rVV10 without spin, by our plane-wave PAW DFT code. That relaxed the cell's atoms again at its volume, to 0.003 eV/Å, and found its force constants by perturbation theory, at 500 eV and Γ. They were interpolated to 4×4×4 wavevectors, with the long-ranged forces of the Born charges. A mode's diffusivity sums its couplings to the others by the heat flux, and we gave that sum's delta function a Gaussian's standard deviation of 1 meV, which is four spacings of the lower half of the modes. The modes have Bose–Einstein statistics, and the structure is frozen at every temperature. Anharmonicity, the long free paths of sound waves, any electrons' heat and a film's interfaces are left out.", "known_error": "It usually reads low, and it failed its check on films. For about 55 bulk oxide glasses at room temperature, it gave a median 0.8 of the measured value, and 0.65 to 1.1 for eight in ten. About a quarter of those were measured as diffusivities, which we multiplied by our own heat capacities. For 19 oxide and nitride films the median was 0.8 too, but that range was 0.5 to 1.6, and it predicted the changes between one laboratory's films no better than assuming none. In–Zn and In–Ga–Zn oxides read 0.45 to 0.75, and no oxide of Hf or Zr could be checked. Other temperatures are nearly unchecked, and the cold values can be much lower still, as Si₃N₄'s was at 100 K.", "at_300_k_w_per_m_k": 0.778, "along_x_y_and_z_at_300_k_w_per_m_k": [0.79, 0.779, 0.764], "by_temperature_w_per_m_k": {"100 K": 0.418, "150 K": 0.556, "200 K": 0.657, "250 K": 0.728, "300 K": 0.778, "400 K": 0.838, "500 K": 0.87, "600 K": 0.889}}, "dielectric_response": {"method": "Perturbation theory in r²SCAN+rVV10 by our DFT code, on a shifted 2×2×2 mesh, with the ions' part from the harmonic modes at Γ. One soft mode can dominate that part in a cell.", "known_error": "These weren't themselves checked against measurements. In 356 oxide cells both constants were a median 2% above those of a method in VASP, whose static constant erred by about 25% against measured oxides. That one was 1.6 to 1.8 times too high for five of nine films with much La or Zr, and only 0.4 to 0.6 of the four highest measured constants, those of Nb₂O₅, SrTa₂O₆, LaLuO₃ and a bismuth borate.", "electronic_dielectric_constant": 4.23, "static_dielectric_constant": 22.9, "mean_born_charges_e": {"Hf": 4.8, "La": 4.24, "Lu": 3.71, "O": -2.5}}, "run_times": ["r²SCAN+rVV10 relaxation, perturbation theory with a field and Allen–Feldman sums in our DFT code (99 atoms): 917 s on 16 vCPUs (AMD EPYC)."]}